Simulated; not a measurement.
{"formula": "BiScO3", "space_group": "Pnma", "property": "vacancy", "of": {"defect": "Bi vacancy", "site": ["Bi", "8d", 0.1349, 0.0007, 0.321], "charge": 0}, "method": {"name": "r²SCAN supercell, relaxed in a fixed cell", "program": "dft", "known_error": "In 25 pure metals the vacancy's energy was 0.3 eV from the measured one on average and up to 1.1 eV off, and five vacancies other than O's in compounds with a gap were 0.2 to 1.1 eV too low; no alloy or metallic compound was checked, and of magnetic compounds only two oxides, whose O vacancies were 0.3 and 0.9 eV too high."}, "notes": ["It is in a supercell of 160 atoms that repeats every 11.7 Å.", "In the compound the chemical potential of Bi is at most its element's, and wherever it is lower, the vacancy costs less by as much.", "Only the neutral defect was calculated, though in a crystal with a gap a charged one may cost less.", "An element's sites are numbered in the order in which the structure lists them.", "The values leave out spin–orbit coupling.", "The remaining notes are on the crystal's structure and ground state.", "With spin–orbit coupling a gap in r²SCAN is usually too narrow, so it needn't be nearer the real one than the gap without."], "caution": "Some of these results are doubtful; see the notes after them.", "structure": {"cell": {"a": 11.66, "b": 16.195, "c": 5.834}, "sites": [["Bi", "4c", 0.111, 0.25, 0.1883], ["Bi", "4c", 0.3792, 0.25, 0.8206], ["Bi", "8d", 0.1349, 0.0007, 0.321], ["Sc", "8d", 0.1212, 0.1251, 0.7542], ["Sc", "8d", 0.1285, 0.6247, 0.7509], ["O", "4c", 0.1626, 0.25, 0.8207], ["O", "4c", 0.3255, 0.25, 0.1829], ["O", "8d", 0.0092, 0.1482, 0.0369], ["O", "8d", 0.015, 0.6543, 0.4661], ["O", "8d", 0.0815, 0.5007, 0.6852], ["O", "8d", 0.233, 0.1043, 0.4671], ["O", "8d", 0.2551, 0.0927, 0.9731]], "relaxed_in": "r²SCAN", "starting_structure": "a measured one from the Crystallography Open Database"}, "values": {"formation_energy_with_its_atom_put_in_its_element_eV": 5.99, "the_same_with_no_atom_moved_eV": 7.96, "element_as": "rhombohedral Bi (space group R-3m)", "change_of_net_moment_muB": 1.0}, "ground_state": {"method": "r²SCAN", "program": "dft", "energy_above_hull_meV_per_atom": 25, "magnetic_order": "none"}, "notes_on_the_results": {"notes": ["Of the sites that DFT relaxed, the cheapest is Bi3.", "Relaxing moves the nearest atoms: 4 O by between 0.69 Å inwards and 0.72 Å outwards. The distances that shorten by 0.4 Å or more, to under 3.6 Å, are 1 O–O from 2.72 to 1.34 Å, 1 Bi–O from 2.99 to 2.54 Å, 1 Bi–O from 3.57 to 2.75 Å, 1 O–Sc from 4.15 to 3.19 Å, 1 O–O from 4.21 to 3.28 Å and 2 O–O from 4.19 to 3.55 Å.", "The crystal's gap in r²SCAN is 3.23 eV, and the vacancy leaves 1.0 empty states in it, about 1.0 eV above the valence band.", "Many real oxides, nitrides and halides trap a hole on one or two anions beside a cation's vacancy, and a functional without exact exchange tends to spread it. So such a vacancy's empty levels may lie much deeper in the gap, and nothing here shows that it is a shallow acceptor.", "A learned potential (PET-OMat) gave DFT its first guesses. It also pushed the atoms around this vacancy to look for other minima, and the lowest that it reached in that way led DFT to a higher form. 20 further starting structures for DFT had a new bond between two of the vacancy's anions, or one anion moved into the empty site. One of the first kind gave the lowest form. Also relaxed: Bi2 from a starting structure with bonded anions, 0.04 eV higher (its largest move is O's 0.89 Å and its shortest new contact is O–O at 1.33 Å); Bi3 from a pushed guess, 0.10 eV higher (its largest move is O's 0.73 Å and its shortest new contact is Bi–O at 2.07 Å); Bi3 from its first guess, 0.14 eV higher (its largest move is O's 0.86 Å and its shortest new contact is Bi–O at 2.15 Å); Bi2 from a pushed guess, 0.16 eV higher; Bi3 from a starting structure with an anion in the empty site, 0.19 eV higher; Bi1 from a starting structure with bonded anions, 0.20 eV higher; Bi1 from its first guess, 0.27 eV higher; Bi2 from a starting structure with bonded anions, 0.29 eV higher; Bi2 from the undistorted crystal, 0.30 eV higher; Bi1 from a starting structure with an anion in the empty site, 0.34 eV higher; Bi3 from a starting structure with bonded anions, 0.39 eV higher; Bi3 from a starting structure with bonded anions, 0.46 eV higher; and 6 more.", "The remaining notes are on the crystal's structure and ground state.", "The ground state's band edges weren't searched for again with spin–orbit coupling, so its gap with that may be too wide.", "Without spin–orbit coupling, a wide gap in r²SCAN of an oxide of Bi is typically within about 10% of the measured edge of absorption."]}, "run_times": {"this_property": ["Choice of a supercell: 1 s on 16 vCPUs (AMD EPYC).", "The learned potential PET-OMat, relaxations of a supercell with a vacancy (159 atoms, 3 defect positions): 4.1 min on 16 vCPUs (AMD EPYC).", "r²SCAN relaxation in a fixed cell, 57 runs (4 k-points): from 1.7 min (159 atoms, 9 steps) to 17 min (159 atoms, spin-polarised, 12 steps) on 16 vCPUs, summing to 4.6 h.", "r²SCAN single point, 68 runs: from 20 s (80 atoms, 8 k-points) to 11 min (159 atoms, 12 k-points, spin-polarised) on 16 vCPUs, summing to 2.8 h.", "Together these used 120 vCPU-hours.", "Its runs, timed or not, include those on the perfect crystal, but not any shared ones behind its element's energy."]}}